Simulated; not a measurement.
{"formula": "K3ScSb2Se6", "space_group": "C2/m", "property": "Bader charges", "method": {"name": "r²SCAN+rVV10, with Bader's analysis of the density", "program": "our DFT code", "known_error": "In our tests on over 100 crystals, our DFT code's and VASP's mean charges of an element differed by 0.01 e in the median, and by about 0.3 e at most, in perchlorates, where our DFT code's match a calculation with all the electrons."}, "notes": ["A Bader charge is not an oxidation state: in a salt it's usually smaller, and in an alloy it also counts how the atoms share the space.", "Our own script averages the atoms' charges, and gives any maximum of the density on a bond between two like atoms of a non-metal or metalloid to those atoms.", "The values leave out spin–orbit coupling.", "The remaining notes are on the crystal's structure and ground state.", "The gap in r²SCAN+rVV10 is typically 20 to 30% too narrow, by our tests."], "structure": {"cell": {"a": 7.153, "b": 12.386, "c": 7.893, "beta": 107.6}, "sites": [["K", "2a", 0, 0, 0], ["K", "4g", 0, 0.3283, 0], ["Sc", "2d", 0, 0.5, 0.5], ["Sb", "4h", 0, 0.1661, 0.5], ["Se", "4i", 0.2493, 0, 0.7053], ["Se", "8j", 0.2275, 0.3403, 0.7034]], "relaxed_in": "r²SCAN+rVV10", "starting_structure": "a calculated one from the Alexandria database"}, "values": {"mean_charges_e": {"K": 0.79, "Sc": 1.81, "Sb": 1.09, "Se": -1.06}, "mean_basin_volumes_Å3": {"K": 21.3, "Sc": 11.2, "Sb": 22.1, "Se": 35.7}}, "ground_state": {"method": "r²SCAN+rVV10", "program": "our DFT code", "energy_above_hull_meV_per_atom": 13, "magnetic_order": "none"}, "run_times": {"this_property": ["Our DFT code, r²SCAN+rVV10 single point with Bader charges (12 atoms, 135 k-points): 18 s on 16 vCPUs (Intel Xeon)."]}}